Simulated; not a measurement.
{"formula": "CrFe2Ni9", "space_group": "P4/mmm", "property": "magnetic moments under pressure", "method": {"name": "r²SCAN, from cells of slightly less and more volume with the shape and atoms relaxed, at 0 K", "program": "dft", "known_error": "In our tests of r²SCAN on three strongly magnetic metals, the net moment's fall with pressure was within 12% of the measured one in two of them, but three times too small in YFe₂, and in 29 crystals whose d ln m/d ln V was 1 or more, another meta-GGA found no magnetic order in half, and typically differed by a factor of two in the rest."}, "notes": ["The remaining notes are on the crystal's structure and ground state.", "r²SCAN puts the magnetic metals Cr, Fe and Co too low in energy beside many of their compounds, so one that has been made can seem unstable, most of all where that element is among its competing phases.", "r²SCAN can give a metal moments that are too large, or that the real one lacks, and can choose the wrong order."], "structure": {"cell": {"a": 3.527, "c": 10.562}, "sites": [["Cr", "1a", 0, 0, 0], ["Fe", "2g", 0, 0, 0.3336], ["Ni", "1c", 0.5, 0.5, 0], ["Ni", "2e", 0, 0.5, 0.5], ["Ni", "2h", 0.5, 0.5, 0.3352], ["Ni", "4i", 0, 0.5, 0.1708]], "relaxed_in": "r²SCAN", "starting_structure": "a calculated one from the Alexandria database"}, "values": {"log_moment_slope_with_log_volume": 1.04, "hydrostatic_bulk_modulus_GPa": 195}, "ground_state": {"method": "r²SCAN", "program": "dft", "energy_above_hull_meV_per_atom": 11, "magnetic_order": "ferromagnetic"}, "notes_on_the_results": {"notes": ["With 2% less and more volume (steps of 0.02 in ln V), and the shape and atoms relaxed, in the same magnetic order, the pressure changes by +4.08 and −3.74 GPa, which is a bulk modulus of 195 GPa. Each 1% of volume changes a by 0.34% and c by 0.33%.", "The integral of the spin density's size, which is 1.45 μB per atom, changes by −2.22% when squeezed and by +1.93% when stretched, so d ln m/d ln V is 1.04. The net moment changes by −0.305 and +0.260 μB per formula unit."]}, "run_times": {"this_property": ["r²SCAN relaxation in a fixed cell, 5 runs (12 atoms, 726 k-points, spin-polarised): from 26 s (2 steps) to 78 s (3 steps) on 16 vCPUs (Intel Xeon), summing to 4.0 min."]}}